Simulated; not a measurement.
{"property": "core-level binding energies and their shifts (XPS)", "surface": "Si(100)-(2×1), with one OH and one H on each dimer, and every OH on the same side of the row", "species": "AlMe2Cl (chlorodimethylaluminium), adsorbed whole. Its Al is bonded to 1 O of the surface. It accepts 1 hydrogen bond.", "structure_from": "r²SCAN+rVV10 in our DFT code relaxed it, after a search with a learned potential. It's the lowest structure found in which the adsorbate stays whole, and its reactions, which may lead lower, weren't searched for. In that functional it lies at -1.62 eV from the clean slab and the free adsorbate.", "series": ["Core levels after adsorption of the methylaluminium chlorides on Si(100)-(2×1), with one OH and one H on each dimer, and every OH on the same side of the row, changing the number of Cl", "Core levels after adsorption of compounds of Al on Si(100)-(2×1), with one OH and one H on each dimer, and every OH on the same side of the row, changing the ligands", "Core levels after adsorption of AlMe2Cl on the hydroxylated (100) faces of Si and Ge, changing the share of Ge", "Core levels after adsorption of AlMe2Cl on Si(100), changing how the surface is ended"], "slab": "The slab was cut from the bulk crystal, with 7 atomic layers and an H-capped back. The lowest 2 layers and their H are held. The best arrangements from annealing with the learned potential PET-MAD-S were at most 0.01 eV lower in DFT. Here its cell has 56 Si, 30 H, 4 O, Al, 2 C and Cl in all, on 1.18 nm², which makes 0.85 of the added species per nm². The clean face is metastable, as a rearranged form of a slab of 84 atoms lies about 0.8 eV lower in r²SCAN+rVV10.", "definition": "A binding energy is the energy that takes one electron out of that atom's core shell, with the other electrons relaxed and the nuclei held, as in the main line of an X-ray photoelectron spectrum (XPS). It counts from the clean face's vacuum level, with the substrate's own lines held where they are on the clean face, as spectra are aligned in practice. A measured spectrum counts from the sample's Fermi level, and so lies several eV lower, so it's the distances between the lines here, the substrate's included, that compare with one. A shift is this line less the other, so that a positive one is a higher binding energy. Its initial-state part is the change in the depth of the shell's Kohn–Sham level without a hole, and its final-state part is the rest, which is negative where the hole is better screened. Satellites, multiplets and vibrations are left out.", "method": "Plane-wave PAW DFT in VASP 6.6.1, in r²SCAN, HSE06 and PBEsol, all on that one structure, with a cutoff of 450 eV, real-space projectors, Gaussian smearing of 0.05 eV, a shifted 2×2 mesh, and the Coulomb kernel cut off across the vacuum. The PAW files are Si_GW, H, O, Al_GW, C and Cl_GW. Each energy is the difference of two self-consistent total energies, with and without the hole (ΔSCF). The hole is spherical and has no spin, and the rest of the core is frozen. The runs have no spin. The electron leaves the slab. Our own classical correction turns the thin slab, with a hole in every cell, into a thick solid with one hole. It treats the hole as a charge in a layered dielectric (after Komsa and Pasquarello, Phys. Rev. Lett. 110, 095505, 2013), whose permittivity is the slab's own answer to a field in r²SCAN. With a hole the bands' fillings are held, with few or no empty bands, so VASP's warnings of too few bands and of their order are expected. The energy is minimised until a step gains under 3 meV, or for at most 16 steps (twice, if those still gain over 30), in PBEsol from the ground state's orbitals, and then in each other functional from the last one's. That aims at the state which grows out of the ground state, though where the hole pulls an empty level down, electrons can drift into it. HSE06 took one point of that mesh, plus r²SCAN's change from there to the whole mesh. Charges are Bader's, from critic2, and count the hole's own. They're only a rough guide to a shift, since a hole makes its atom's basin swell, and the border between two atoms of one element moves easily. So a species' gain of Bader electrons overstates what the hole draws from the slab, most of all where its atom is bonded to the surface. A bond here is a distance within about 0.4 Å of the sum of two covalent radii.", "scale": "The calculation gives only differences, so each functional is made to match one measured line of each element, which no shift depends on: Al 2p3/2 at 72.7 eV from the Fermi level in aluminium (as given by Preobrajenski et al., 2021), with HSE06 made to match r²SCAN on AlCl3 gas instead; Cl 2p3/2 at 207.39 eV in HCl gas (as given by Beach, 1985); C 1s at 290.84 eV in CH4 gas (as given by Wang and Chong, 2025); O 1s at 539.9 eV in H2O gas (as given by Ozaki et al., 2016); Si 2p3/2 at 107.1 eV in SiH4 gas (our estimate from the 107.3 eV that Ozaki et al., 2016 give for Si 2p, which we take for the doublet's centre). ", "known_errors": "Our lab check was on bare and ended faces of Si, Ge, diamond and SiC, small organic molecules on Si and Ge, and bare III–V faces. r²SCAN missed 31 measured shifts between two lines of one element in one sample by 0.12 eV on average, or 25% of their mean size (HSE06 by 0.12 eV and PBEsol by 0.14 eV), and by 0.6 at most, and had the right sign in 24 of the 25 of 0.2 eV or more. It missed 6 distances between lines of unlike elements by 0.17 eV on average, or 0.06% (HSE06 by 0.16 eV and PBEsol by 0.24 eV), and by 0.3 at most. In a change of those from one species or surface to another it missed by 0.23 eV, or 25% of the changes' mean size. That met our own marks. It had no case like this one, with such a species on this sort of substrate, so these values' errors may be larger. The scale of Al is set in a metallic crystal, and carries over to other materials less well. On such scales r²SCAN's binding energies of gases were off from measurements by -0.1 to +0.1 eV for Sn, -1.2 to -0.3 eV for Ti, -1.1 to -0.3 eV for Cr, +0.3 to +0.4 eV for Fe and +0.2 to +0.9 eV for Co (at most 0.3%), and no other element was tested. A distance between such a line and another element's has that error too, and shifts between like compounds should be surer. On the molecules by which we chose the PAW files, r²SCAN's shifts differed on average from those of all-electron PySCF, whose whole core relaxes, by 0.15 eV for Al (6%; 6 molecules; 0.09 eV in the final-state part alone), 0.09 eV for Cl (3%; 7 molecules; 0.03 eV in the final-state part alone), 0.05 eV for C (1%; 10 molecules; 0.03 eV in the final-state part alone), 0.03 eV for O (2%; 8 molecules; 0.05 eV in the final-state part alone) and 0.18 eV for Si (7%; 6 molecules; 0.11 eV in the final-state part alone). In tests on a few insulators and semiconductors, a line moved by 0.03 eV on average and 0.16 at most with the holes twice as far apart, at the same coverage (21 holes, in PBEsol); by 0.03 eV on average and 0.10 at most with a thicker slab (9 holes, in PBEsol); by 0.01 eV on average and 0.08 at most with a finer k-mesh (15 holes, in PBEsol); by 0.03 eV on average and 0.13 at most with a cutoff of 600 eV and exact projectors (9 holes, in r²SCAN). No shift of a surface species from a free molecule was checked against measurements, and such a one also has the error of the face's vacuum level. The lines are for this coverage, and include the field of the species in the other cells. In three PBEsol tests outside metals, a quarter of the coverage moved a line by 0.14 to 0.37 eV, or 14 to 27% of the species' change to the vacuum level. A line also depends on its structure: bonds 0.02 Å shorter moved one molecule's Hf 4f by 0.22 eV.", "substrate": {"about": "Its own lines are of a hole on one atom near the clean slab's middle, which is only 6 Å under its outermost atoms, moved by their initial-state shifts to the mean of that element's atoms there.", "binding_energy_eV": {"Si 2p3/2": {"r²SCAN": 103.57, "HSE06": 103.68, "PBEsol": 103.71}}, "standard_deviation_of_those_atoms'_levels_in_r²SCAN_eV": {"Si": 0.15}, "electronic_permittivity_in_the_slab's_middle_in_r²SCAN": 11.3, "change_of_the_vacuum_level_from_the_clean_face's_in_r²SCAN_eV": 0.6}, "lines": [{"line": "Al 2p3/2", "atom": "Al1", "which_is": "Al in AlMe2Cl, bonded to 2 C and Cl, and to O of the surface", "atoms_like_it_with_itself": 1, "bond_lengths_ang": {"C": [1.95, 1.96], "Cl": [2.2], "surface O": [1.91]}, "height_over_the_clean_face's_outermost_heavy_atom_ang": 1.5, "binding_energy_eV": {"r²SCAN": 77.85, "HSE06": 77.79, "PBEsol": 77.7}, "shifts": [{"from": "free AlMe2Cl's Al bonded to 2 C and Cl", "eV": {"r²SCAN": -2.61, "HSE06": -2.64, "PBEsol": -2.66}, "initial-state_part_in_r²SCAN_eV": -1.14, "final-state_part_in_r²SCAN_eV": -1.47}], "in_r²SCAN": {"bader_charge_without_and_with_the_hole_e": [2.34, 2.47], "species'_gain_of_bader_electrons_with_the_hole": 0.15, "correction_for_the_hole's_images_already_included_eV": 3.1}}, {"line": "Cl 2p3/2", "atom": "Cl2", "which_is": "Cl in AlMe2Cl, bonded to Al", "atoms_like_it_with_itself": 1, "bond_lengths_ang": {"Al": [2.2]}, "hydrogen_bonds": ["accepted from O, 2.25 Å from the H"], "height_over_the_clean_face's_outermost_heavy_atom_ang": 1.4, "binding_energy_eV": {"r²SCAN": 203.17, "HSE06": 203.14, "PBEsol": 203.17}, "shifts": [{"from": "free AlMe2Cl's Cl bonded to Al", "eV": {"r²SCAN": -2.19, "HSE06": -2.19, "PBEsol": -2.2}, "initial-state_part_in_r²SCAN_eV": -0.55, "final-state_part_in_r²SCAN_eV": -1.64}], "in_r²SCAN": {"bader_charge_without_and_with_the_hole_e": [-0.82, -0.02], "species'_gain_of_bader_electrons_with_the_hole": 0.11, "correction_for_the_hole's_images_already_included_eV": 3.03}}, {"line": "C 1s", "atom": "C3", "which_is": "C in AlMe2Cl, bonded to 3 H and Al", "atoms_like_it_with_itself": 2, "bond_lengths_ang": {"H": [1.09, 1.09, 1.1], "Al": [1.95]}, "height_over_the_clean_face's_outermost_heavy_atom_ang": 2.9, "binding_energy_eV": {"r²SCAN": 287.87, "HSE06": 287.9, "PBEsol": 287.95}, "shifts": [{"from": "free AlMe2Cl's C bonded to 3 H and Al", "eV": {"r²SCAN": -2.04, "HSE06": -2.04, "PBEsol": -2.05}, "initial-state_part_in_r²SCAN_eV": -1.0, "final-state_part_in_r²SCAN_eV": -1.04}], "in_r²SCAN": {"bader_charge_without_and_with_the_hole_e": [-0.71, -1.39], "species'_gain_of_bader_electrons_with_the_hole": 0.08, "correction_for_the_hole's_images_already_included_eV": 3.4}}, {"line": "O 1s", "atom": "O4", "which_is": "surface O bonded to H and Si, and to Al of the species", "atoms_like_it_with_itself": 1, "bond_lengths_ang": {"H": [0.98], "Si": [1.74], "species Al": [1.91]}, "hydrogen_bonds": ["donated to O, 1.89 Å from the H"], "height_over_the_clean_face's_outermost_heavy_atom_ang": 0.0, "binding_energy_eV": {"r²SCAN": 537.56, "HSE06": 537.52, "PBEsol": 537.45}, "in_r²SCAN": {"bader_charge_without_and_with_the_hole_e": [-1.58, -0.97], "correction_for_the_hole's_images_already_included_eV": 2.75}}], "agreement_of_the_functionals": {"shifts_whose_sign_they_agree_on": 3, "shifts_whose_sign_they_disagree_on": 0, "their_mean_span": "0.03 eV, or 1% of the shifts' mean size"}, "clean_face's_top_atoms'_binding_energies_in_r²SCAN_eV": ["O bonded to H and Si, 0.0 Å deep: 536.60"], "structure": {"about": "In Å, with z along the outward normal. The atoms with lines are numbered, and the rest of the species and the slab's nearest atoms follow.", "cell_ang": [[10.872, 0.0, 0.0], [0.0, 10.872, 0.0], [0.0, 0.0, 25.0]], "atoms": ["Al1 0.00 0.00 0.00", "Cl2 0.40 -2.16 -0.13", "C3 0.98 0.90 1.42", "O4 0.98 0.54 -1.54", "H 2.04 0.61 1.44", "H 0.57 0.67 2.41", "H 0.94 1.99 1.32", "C -1.89 0.32 -0.39", "H -2.17 1.35 -0.19", "H -2.55 -0.32 0.20", "H -2.14 0.13 -1.44", "H 1.63 1.26 -1.39", "Si 1.20 -0.21 -3.09", "H -1.69 -2.61 -0.80", "H -2.21 3.17 -1.63", "O 3.02 2.54 -1.56", "H -5.01 0.38 -1.62", "O -2.34 -2.87 -1.49", "Si 2.07 1.53 -4.40", "H 3.25 -2.27 -1.62", "H 0.47 -5.11 -1.63", "Si -0.70 -1.17 -4.13", "Si 2.86 -1.95 -3.02", "Si -3.53 1.70 -4.22", "H 3.51 2.90 -0.82", "Si -1.65 -3.04 -2.99", "Si -2.60 3.50 -3.03"]}, "run_times": ["the ground state of a slab in VASP, in PBEsol and then r²SCAN, with its answer to a field (94 atoms): 513 s on 16 vCPUs (AMD EPYC).", "the ground state of a slab in VASP, in PBEsol and then r²SCAN and then HSE06 (94 atoms): 535 s on 16 vCPUs (AMD EPYC).", "a core hole of a slab in VASP, in PBEsol and then r²SCAN, 4 runs (94 atoms): 285 to 414 s each on 16 vCPUs (AMD EPYC, Intel Xeon).", "a core hole of a slab in VASP, in PBEsol and then r²SCAN and then HSE06, 4 runs (94 atoms): 397 to 591 s each on 16 vCPUs (AMD EPYC)."]}